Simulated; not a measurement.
{"formula": "Ti2OF5", "space_group": "P3_221", "property": "infrared spectrum", "method": {"name": "r²SCAN+U (U = 1.4 eV on Ti), from the harmonic vibrations at Γ and the Born charges, with those charges from Berry phases, and with the electronic permittivity in HSE06", "program": "dft", "known_error": "In our tests of r²SCAN on 200 measured infrared and Raman lines of 41 crystals, half of the frequencies were within 1.6% and nine in ten within 7%, soft ones worst, but no intensity was compared with a measurement; none of those tests was on a magnet."}, "notes": ["In our tests HSE06's electronic permittivity was 5% below the measured one in MnO, and 7 to 25% below PBEsol+U's in four oxides.", "By symmetry, the optical modes are 11A1, seen in Raman spectra alone; 12A2, seen in infrared spectra alone; and 23E, seen in both Raman and infrared spectra.", "Only a few kinds of bond are examined in naming a mode's motion, so it may also stretch others.", "The lines are at their harmonic, transverse frequencies, and a negative one is imaginary. Stability away from Γ wasn't calculated. Intensities are areas, averaged over directions and for a mole of the formula as it's written. A relative one has the largest as 100, and is null where symmetry forbids the line. Brackets give the direction of the field that is absorbed. Only the main shares of the kinetic energy are given.", "The remaining notes are on the crystal's structure and ground state.", "In our tests on five chlorides and bromides, the gap in r²SCAN with a U was up to 1.5 eV too narrow. We have tested no fluoride, whose gap may be several eV too narrow.", "r²SCAN+U can choose the wrong magnetic order, or give one to a crystal that really has none.", "A U can give moments to a compound with one d electron that really has none, as it does the metal SrVO₃, and VO₂, whose ions really pair."], "caution": "Some of these results are doubtful; see the notes after them.", "structure": {"cell": {"a": 5.374, "c": 13.504}, "sites": [["Ti", "6c", 0.0156, 0.3227, 0.0788], ["O", "3a", 0.867, 0, "2/3"], ["F", "3b", 0.7703, 0, "1/6"], ["F", "6c", 0.1223, 0.681, 0.5067], ["F", "6c", 0.2372, 0.6831, 0.0039]], "relaxed_in": "r²SCAN+U (U = 1.4 eV on Ti)", "starting_structure": "a guess, made by putting other elements into another crystal's structure, and relaxing or resizing it with learned potentials"}, "values": {"infrared_active_lines": 35, "strongest_line_cm-1": null, "as_calculated_for_the_unstable_structure": {"strongest_line_cm-1": null, "its_intensity_km_per_mol": null, "total_intensity_km_per_mol": 7768, "highest_polar_longitudinal_frequency_cm-1": 681, "lines": [{"frequency_cm-1": -588, "symmetry": "A2 (∥ c)", "relative_intensity": 100, "raman_active": false, "kinetic_energy": "O 60%, F 22%, Ti 18%", "motion": "stretches Ti–O"}, {"frequency_cm-1": -434, "symmetry": "E (⊥ c)", "relative_intensity": 44, "raman_active": true, "kinetic_energy": "O 57%, Ti 26%, F 17%", "motion": "stretches Ti–O"}, {"frequency_cm-1": 53, "symmetry": "E (⊥ c)", "relative_intensity": 0, "raman_active": true, "kinetic_energy": "F 84%"}, {"frequency_cm-1": 83, "symmetry": "A2 (∥ c)", "relative_intensity": 0, "raman_active": false, "kinetic_energy": "F 82%, Ti 16%"}, {"frequency_cm-1": 86, "symmetry": "A1", "relative_intensity": null, "raman_active": true, "kinetic_energy": "F 91%"}, {"frequency_cm-1": 89, "symmetry": "E (⊥ c)", "relative_intensity": 0, "raman_active": true, "kinetic_energy": "F 71%"}, {"frequency_cm-1": 107, "symmetry": "E (⊥ c)", "relative_intensity": 0, "raman_active": true, "kinetic_energy": "F 81%"}, {"frequency_cm-1": 114, "symmetry": "A1", "relative_intensity": null, "raman_active": true, "kinetic_energy": "F 74%, Ti 17%"}, {"frequency_cm-1": 120, "symmetry": "A1", "relative_intensity": null, "raman_active": true, "kinetic_energy": "F 95%"}, {"frequency_cm-1": 122, "symmetry": "E (⊥ c)", "relative_intensity": 0, "raman_active": true, "kinetic_energy": "F 86%"}, {"frequency_cm-1": 124, "symmetry": "A2 (∥ c)", "relative_intensity": 0, "raman_active": false, "kinetic_energy": "F 50%, O 34%, Ti 16%"}, {"frequency_cm-1": 163, "symmetry": "E (⊥ c)", "relative_intensity": 5, "raman_active": true, "kinetic_energy": "F 75%"}, {"frequency_cm-1": 180, "symmetry": "E (⊥ c)", "relative_intensity": 0, "raman_active": true, "kinetic_energy": "F 85%, Ti 15%"}, {"frequency_cm-1": 182, "symmetry": "A1", "relative_intensity": null, "raman_active": true, "kinetic_energy": "F 70%, Ti 21%"}, {"frequency_cm-1": 187, "symmetry": "A2 (∥ c)", "relative_intensity": 0, "raman_active": false, "kinetic_energy": "F 87%"}, {"frequency_cm-1": 187, "symmetry": "E (⊥ c)", "relative_intensity": 1, "raman_active": true, "kinetic_energy": "F 87%"}, {"frequency_cm-1": 199, "symmetry": "E (⊥ c)", "relative_intensity": 0, "raman_active": true, "kinetic_energy": "F 68%, Ti 20%"}, {"frequency_cm-1": 210, "symmetry": "A1", "relative_intensity": null, "raman_active": true, "kinetic_energy": "F 96%"}, {"frequency_cm-1": 225, "symmetry": "A2 (∥ c)", "relative_intensity": 3, "raman_active": false, "kinetic_energy": "F 70%, Ti 30%"}, {"frequency_cm-1": 241, "symmetry": "E (⊥ c)", "relative_intensity": 2, "raman_active": true, "kinetic_energy": "F 82%, Ti 16%"}, {"frequency_cm-1": 261, "symmetry": "A2 (∥ c)", "relative_intensity": 18, "raman_active": false, "kinetic_energy": "F 78%, Ti 20%"}, {"frequency_cm-1": 262, "symmetry": "E (⊥ c)", "relative_intensity": 3, "raman_active": true, "kinetic_energy": "F 85%"}, {"frequency_cm-1": 277, "symmetry": "E (⊥ c)", "relative_intensity": 41, "raman_active": true, "kinetic_energy": "F 40%, Ti 31%, O 30%"}, {"frequency_cm-1": 287, "symmetry": "A2 (∥ c)", "relative_intensity": 5, "raman_active": false, "kinetic_energy": "F 54%, Ti 34%"}, {"frequency_cm-1": 287, "symmetry": "E (⊥ c)", "relative_intensity": 8, "raman_active": true, "kinetic_energy": "F 76%, Ti 21%"}, {"frequency_cm-1": 288, "symmetry": "A1", "relative_intensity": null, "raman_active": true, "kinetic_energy": "F 76%, Ti 15%"}, {"frequency_cm-1": 316, "symmetry": "A2 (∥ c)", "relative_intensity": 24, "raman_active": false, "kinetic_energy": "F 56%, O 30%"}, {"frequency_cm-1": 332, "symmetry": "A2 (∥ c)", "relative_intensity": 0, "raman_active": false, "kinetic_energy": "Ti 40%, F 31%, O 29%"}, {"frequency_cm-1": 336, "symmetry": "A1", "relative_intensity": null, "raman_active": true, "kinetic_energy": "Ti 50%, O 33%, F 17%"}, {"frequency_cm-1": 343, "symmetry": "E (⊥ c)", "relative_intensity": 0, "raman_active": true, "kinetic_energy": "Ti 50%, F 45%"}, {"frequency_cm-1": 361, "symmetry": "E (⊥ c)", "relative_intensity": 0, "raman_active": true, "kinetic_energy": "O 40%, F 34%, Ti 26%"}, {"frequency_cm-1": 371, "symmetry": "E (⊥ c)", "relative_intensity": 0, "raman_active": true, "kinetic_energy": "O 54%, Ti 28%, F 18%"}, {"frequency_cm-1": 393, "symmetry": "E (⊥ c)", "relative_intensity": 14, "raman_active": true, "kinetic_energy": "Ti 72%, F 18%"}, {"frequency_cm-1": 400, "symmetry": "A1", "relative_intensity": null, "raman_active": true, "kinetic_energy": "Ti 65%, F 18%, O 18%"}, {"frequency_cm-1": 412, "symmetry": "A2 (∥ c)", "relative_intensity": 0, "raman_active": false, "kinetic_energy": "F 67%, Ti 31%", "motion": "stretches Ti–F"}, {"frequency_cm-1": 438, "symmetry": "E (⊥ c)", "relative_intensity": 21, "raman_active": true, "kinetic_energy": "F 56%, Ti 40%", "motion": "stretches Ti–F"}, {"frequency_cm-1": 461, "symmetry": "A1", "relative_intensity": null, "raman_active": true, "kinetic_energy": "Ti 59%, F 32%", "motion": "stretches Ti–F"}, {"frequency_cm-1": 466, "symmetry": "E (⊥ c)", "relative_intensity": 0, "raman_active": true, "kinetic_energy": "F 89%", "motion": "stretches Ti–F"}, {"frequency_cm-1": 470, "symmetry": "A1", "relative_intensity": null, "raman_active": true, "kinetic_energy": "F 78%, Ti 18%", "motion": "stretches Ti–F"}, {"frequency_cm-1": 480, "symmetry": "E (⊥ c)", "relative_intensity": 24, "raman_active": true, "kinetic_energy": "Ti 57%, F 38%", "motion": "stretches Ti–F"}, {"frequency_cm-1": 485, "symmetry": "A2 (∥ c)", "relative_intensity": 69, "raman_active": false, "kinetic_energy": "F 75%, Ti 23%", "motion": "stretches Ti–F"}, {"frequency_cm-1": 491, "symmetry": "E (⊥ c)", "relative_intensity": 64, "raman_active": true, "kinetic_energy": "F 74%, Ti 26%", "motion": "stretches Ti–F"}, {"frequency_cm-1": 511, "symmetry": "A1", "relative_intensity": null, "raman_active": true, "kinetic_energy": "F 53%, Ti 47%", "motion": "stretches Ti–F"}, {"frequency_cm-1": 533, "symmetry": "E (⊥ c)", "relative_intensity": 61, "raman_active": true, "kinetic_energy": "F 71%, Ti 17%", "motion": "stretches Ti–F"}, {"frequency_cm-1": 551, "symmetry": "A2 (∥ c)", "relative_intensity": 16, "raman_active": false, "kinetic_energy": "F 83%", "motion": "stretches Ti–F"}, {"frequency_cm-1": 646, "symmetry": "E (⊥ c)", "relative_intensity": 0, "raman_active": true, "kinetic_energy": "F 75%, Ti 25%", "motion": "stretches Ti–F"}]}}, "ground_state": {"method": "r²SCAN+U", "program": "dft", "energy_above_hull_meV_per_atom": 21, "magnetic_order": "ferromagnetic", "kind_of_order_is_decided_in_this_method": false}, "notes_on_the_results": {"notes": ["For one entry of the Born tensor of the site O, r²SCAN+U gives −3.80 e and HSE06 gives −7.01 e. So large a difference is rare in our runs, and either calculation's Born charges may be far off, as may any figure that rests on them.", "The mode at 588i cm⁻¹ would give the strongest line if its frequency were real. No line or strength counts as a value, since the structure is unstable.", "The Born charges, as means over directions and each element's atoms, are 3.16 for Ti, 1.01 for O and −1.47 for F. A line's dipole needn't follow from the mean Born charges, since their principal values run from 0.01 to 5.39 for Ti, from −1.19 to 4.99 for O and from −4.09 to 0.39 for F.", "An imaginary frequency means that in r²SCAN+U the crystal would distort along that vibration. Moving the atoms along the vibration at 588i cm⁻¹ would lower the space group to P3_2.", "The remaining notes are on the crystal's structure and ground state.", "The search of magnetic orders also led to another form, with space group C2 and 13.80 Å³ per atom, which is 5 meV per atom lower.", "Another structure of this formula, one built by analogy with a form of V₂OF₅, in space group P2_1, lies 11 meV per atom below the crystal.", "The magnetic order is undecided, since the lowest states are too close to rank with confidence.", "The gap depends on the order: in r²SCAN+U and on the same k-points, another state, with opposed spins and no net moment, has no gap."]}, "run_times": {"this_property": ["r²SCAN+U finite-difference Γ-point phonons with their ground state (24 atoms, 72 k-points, spin-polarised): 20 min on 16 vCPUs (Intel Xeon).", "r²SCAN+U single point with Berry-phase polarisation, 25 runs (24 atoms, 147 k-points, spin-polarised): 24 s to 3.1 min each on 16 vCPUs, summing to 43 min.", "HSE06 single point (24 atoms, 36 k-points, spin-polarised): 2.9 min on 16 vCPUs (Intel Xeon).", "HSE06 DFPT permittivity and Born charges with their ground state (24 atoms, 36 k-points, further k-points of its own for the field's response, spin-polarised): 14 min on 32 vCPUs (Intel Xeon).", "Together these used 25 vCPU-hours."]}}